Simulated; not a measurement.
{"formula": "TeO2", "space_group": "P4_12_12", "property": "point defect", "of": {"defect": "F on O's site"}, "method": {"name": "r²SCAN supercell at one k-point, searched from several starting structures in PBEsol, relaxed in VASP, given its energies by single points in our DFT code, corrected for its size, and set against HSE06's band edges, with VASP's changes of energy in a larger supercell of 96 atoms", "program": "VASP 6.6.1 for the supercells' structures, with our DFT code for their energies, our DFT code for the band edges and the permittivity, and pydefect 0.10.1 for the correction", "known_error": "Twenty donors' levels were 0.15 eV from measured ones on average, but the seven deeper than 0.1 eV were 0.4 off and the worst 1.4; formation energies were 0.5 eV off for Schottky and Frenkel pairs, nearly all in halides, and a like calculation of neutral oxygen vacancies was 0.8 eV off; those tests had no larger supercell. All those tests but the oxygen vacancies' had VASP's energies for the supercells, and not our DFT code's. The cells weren't relaxed again in our DFT code, which would usually change the energies only slightly. A capture's relaxation and emission peak are more sensitive to that."}, "notes": ["The remaining notes are on the crystal's structure and ground state.", "The gap in r²SCAN is typically 20 to 30% too narrow, by our tests."], "caution": "Some of these results are doubtful; see the notes after them.", "structure": {"cell": {"a": 4.845, "c": 7.704}, "sites": [["Te", "4a", 0.0299, 0.0299, 0], ["O", "8b", 0.1389, 0.262, 0.184]], "relaxed_in": "r²SCAN", "starting_structure": "a calculated one from the Materials Project"}, "values": {"host_band_gap_eV": 4.16, "stable_charges": [1, -1], "transition_levels": [{"charges": "+1/-1", "above_valence_band_eV": 2.86, "below_conduction_band_eV": 1.3}], "formation_energy_with_fermi_level_at_valence_band_top_eV": {"+1": -1.68, "0": 1.41, "-1": 4.04}, "formation_energy_with_fermi_level_in_mid_gap_eV": 0.4, "growth_for_these_energies": {"favours_the_defect": "most", "chemical_potentials_from_elements_at_0_K_eV": {"F": -2.91, "O": -1.58}, "in_equilibrium_with": ["elemental Te", "solid Te₂O₃F₂ from the Materials Project"]}, "capture_of_a_carrier": {"charge_before": -1, "captures": "hole", "zero_phonon_line_eV": 2.63, "relaxation_energy_eV": 0.96, "mean_phonon_energy_meV": 45, "huang_rhys_factor": null, "classical_barrier_to_nonradiative_capture_eV": 0.73, "emission_peak_if_radiative_eV": 1.67, "emission_width_at_300_K_eV": 0.59}}, "ground_state": {"method": "r²SCAN", "program": "our DFT code", "energy_above_hull_meV_per_atom": 0, "magnetic_order": "none"}, "notes_on_the_results": {"notes": ["Charges from +1 to −1 were calculated, in a supercell of 48 atoms whose images lie 9.7 Å apart. There, at one mean-value k-point, away from Γ, VASP relaxed 20 defect structures with PBEsol, and then, with r²SCAN, the best at each charge that the defect held. A relaxation stops, often at its first step in the second functional, once it is predicted to gain under 4 meV more in the first or 8 meV in the second, and that gain is counted. One that runs out of steps may have up to 50 meV left. The size correction (after Kumagai and Oba) uses a static permittivity of 20 to 24 by axis. Each of two sites of O had its own search through the charges. The numbers here are for the site O, on which the defect costs least in r²SCAN, to within 0.05 eV, at a charge of −1.", "Aligned by the mean electrostatic potential, HSE06's valence-band top lies 0.50 eV below r²SCAN's, and its conduction-band bottom 0.25 eV above r²SCAN's, whose gap is 3.40 eV with the supercell's settings. These values leave out spin–orbit coupling, which narrows the ground state's gap by 0.09 eV. Unless it is said below, a deep level stays put while those edges move, so its depth changes by that edge's shift.", "The formation energies and levels are from single points in our DFT code with r²SCAN, at the same k-point, on the structures that VASP relaxed: the perfect cell's and the defect's at charges of +1, 0 and −1. The elements' energies are our DFT code's too, as the chemical potentials are. The structures, the spins, the orbitals that decide which states count, the changes in the larger supercell and the relaxation that follows a capture are VASP's. So are r²SCAN's own gap and band edges above. Any other structure's energy is VASP's, plus the two codes' difference at the nearest of those charges.", "With r²SCAN, VASP also relaxed the states that are stable or nearly so in a larger supercell, of 96 atoms whose images lie 12.4 Å apart, and corrected them likewise. That changed their energies by +0.03 eV at +1, +0.01 eV at 0 and +0.01 eV at −1. The results include those changes, while the structures, the relaxation that follows a capture and any other state's energy are the first cell's. Counting from the valence-band top, the first cell alone gave (+1/−1) at 2.87 eV.", "The level (+1/−1) takes more than one electron at once (negative U), and there the charge 0 lies 0.23 eV higher.", "At a charge of +1, it has 1 Te at 1.97 Å, where O had 2 Te at 1.88 to 2.13 Å (of which 1 Te is now 2.51 Å away). At a charge of −1, it has 3 Te at 2.25 to 2.69 Å and 2 O at 2.51 to 2.74 Å, where O had 2 Te at 1.88 to 2.13 Å and 2 O at 2.70 to 2.93 Å, and lies 1.1 Å off the site.", "At a charge of −1 the defect can capture a hole from the valence-band top, which frees 2.63 eV. The atoms then move, by 6.0 amu^½ Å in mass-weighted distance, and give 0.96 eV to phonons, so the emission peaks at 1.67 eV. Of that relaxation, 0.31 eV is the correction for the cell's size, mostly for the ions' polarisation beyond it. The motion and its forces are only those within the cell. By the forces that set off that motion, the phonons' mean energy is 45 meV, and so the Huang–Rhys factor is 21. That makes the band 0.49 eV wide at half its height in the cold, and 0.59 eV at 300 K. The two states' parabolas cross 0.73 eV up, which is the classical barrier to capture without light. Any error in HSE06's gap passes into these energies. This capture is at the level (0/−1), 2.63 eV above the valence-band top and 1.52 eV below the conduction-band bottom. That isn't among the levels above, since the state at a charge of 0 misses being stable by 0.23 eV where it comes nearest. In that state, with one unpaired electron and 64% of the atoms' spin on one Te, it has 1 Te at 2.11 Å and 1 O at 2.56 Å, where O had 2 Te at 1.88 to 2.13 Å and 1 O at 2.70 Å (of which 1 Te is now 2.62 Å away), and lies 0.6 Å off the site. Stiff modes rule the phonons' mean energy, and far softer ones the atoms' motion, so that Huang–Rhys factor can't be trusted. In our tests in GaN, this method's emission peaks were 0.15 to 0.9 eV too low.", "The levels on the other site are only for information, and are from r²SCAN's energies in the first supercell, counted from HSE06's valence-band top. On O it costs 0.01 eV more in mid-gap, and has (+1/−1) at 2.88 eV.", "F₂ and O₂ are taken as no richer than at 1000 K and 1 bar, and all else is at 0 K. With the Fermi level less than 1.68 eV above the valence-band top, or less than 0.12 eV below the conduction-band bottom, its energy is below zero, so it would form until it had pushed the Fermi level back.", "Only the nearest neighbours are listed, so longer bonds may be left out. HSE06 often makes so wide a gap too narrow, by a few tenths of an eV or, in the widest, by over 2 eV, so levels may lie further from one edge or both than is given, and one just inside the true gap may be missed. The edges' error also passes into the formation energies of charged states, and of those with a shallow or localised carrier.", "Another form of this crystal is 1 meV per atom lower, so this one may be unstable to a distortion that this supercell can't hold.", "The remaining notes are on the crystal's structure and ground state.", "The crystal's relaxation began in space group P2_12_12_1 with 12 atoms in the primitive cell, and ended within 0.03 Å of the higher symmetry of space group P4_12_12."]}, "run_times": {"this_property": ["Our DFT code, r²SCAN single point, 6 runs: from 10 s (48 atoms, 1 k-point) to 24 s (48 atoms, 1 k-point, spin-polarised) on 4 vCPUs, summing to 90 s.", "Our DFT code, HSE06 single point with band energies (12 atoms, 32 k-points, bands at 3 k-points): 34 s on 16 vCPUs (AMD EPYC).", "Our DFT code, r²SCAN single point with band energies (12 atoms, 96 k-points, bands at 4 k-points): 7 s on 4 vCPUs (AMD EPYC).", "Our DFT code, r²SCAN DFPT Γ-point phonons, permittivity and Born charges with their ground state (12 atoms, 75 k-points, further k-points of its own for the field's response): 28 s on 16 vCPUs (AMD EPYC).", "pydefect, finite-size charge corrections, 21 runs: 2 to 3 s each on 4 vCPUs (AMD EPYC), summing to 51 s.", "Its runs, timed or not, include those on the perfect crystal, and any on an element, but not those behind its hull of competing phases."]}}